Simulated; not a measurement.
{"fragment": "CNH2", "formula": "CH2N", "face": "W(110)", "about": "Part of a network of reactions for the thermal atomic layer deposition of W on itself. The slab was cut from the crystal at rev-vdW-DF2's lattice (a = 3.172 Å), and is 6.7 Å thick, with its lowest 50% of atoms held. In rev-vdW-DF2's tests of this slab with Cl, CO and an adatom, a finer k-mesh than the energies' moved an energy of adsorption by up to 0.04 eV (2.1%), a wider cell (where the site was the same) by 0.010 eV (0.5%), and more held layers by 0.02 eV (0.8%), where the percentages are of those energies' mean size.", "method": "Plane-wave PAW DFT. rev-vdW-DF2 made the structures and vibrations, from starts that learned potentials proposed, and r²SCAN+rVV10, optB88-vdW and RPBE are single points on those structures. optB88-vdW is close kin to rev-vdW-DF2, so their agreement shows little, and RPBE has no dispersion, so it binds large fragments too weakly. A star marks what is adsorbed. Each fragment is alone in its cell on a clean face, where a film that grows is crowded and rough. Energies are electronic, with no zero-point energy unless they say so. The slab is W64, with its lowest 32 atoms held, in a cell of 1.14 nm² by 22.5 Å, with a dipole correction. Its k-mesh is 3×3 for structures and 3×3 for energies, which are extrapolated from a Gaussian smearing of 0.2 eV. Each energy had a search for lower electronic states. rev-vdW-DF2's also tested for a magnet, and the other methods have spin only where it found one. Free molecules and solids were relaxed in rev-vdW-DF2 too, in cells and meshes of their own, and each method has one cutoff for them and the slab. Atoms count as bonded within 1.22 times the sum of their covalent radii plus 0.1 Å, and hollows of different stacking aren't told apart. Wavenumbers are with the slab held still, so by the reduced mass the stretch of a bond to one of its atoms is too low, by up to about half where that atom is much the lighter.", "search": "The learned potential PET-MAD relaxed 40 starts, which were made by docking it at random sites. It then tried 16 changes to the lowest. Another learned potential relaxed 96 more starts. DFT relaxed 5 of the proposed structures.", "known_errors": ["Against 9 binding energies of H, O and small molecules on Ru, Rh and Ir, derived from measurements, the mean absolute error was 0.33 eV (29% of the mean size) in rev-vdW-DF2, 0.49 (43%) in r²SCAN+rVV10, 0.33 (29%) in optB88-vdW and 0.29 (25%) in RPBE. In rev-vdW-DF2, all of them were too strong. RPBE's error is mostly that of NH₃ and two alkanes, which it binds too weakly or not at all. In rev-vdW-DF2, 7 differences between them of over 0.2 eV (0.61 on average) were 25% off, and 100% had the right sign. So rev-vdW-DF2 missed our pass mark (0.2 eV and 25%, with differences under 50% off and 85% right in sign). Trends between faces are barely tested. No measured case had a halogen, a precursor or a large ligand, or was on Mo or a compound.", "A random 75 early fragments were searched again, about three times as hard and from another seed. In rev-vdW-DF2 that found a state over 0.1 eV lower (3% of a mean formation energy) in 6 of them, by at most 0.8 eV. The larger ones among them had had about 50 to 65 starts on PET-MAD, where later ones have 112."], "formation_energy_eV": {"reaction": "CH4(g) + NH3(g) → CNH2* + 2.5 H2(g)", "rev-vdW-DF2": 0.21, "r²SCAN+rVV10": 0.22, "optB88-vdW": 0.27, "RPBE": 0.95, "range": "0.74 eV, 179% of their mean size (0.06 eV without RPBE)", "signs": "agree"}, "in_rev-vdW-DF2": {"bonded": "C to 3 W; N to 1 W", "bonds_to_the_slab_Å": {"C1–W(s)": [2.06, 2.1, 2.22], "N2–W(s)": [2.29]}, "own_bonds_Å": {"C1–N2": 1.42, "N2–H3": 1.02, "N2–H4": 1.02}, "bader_charge_e": -0.87, "bader_charges_e": {"C1": -0.56, "N2": -1.1, "H3": 0.4, "H4": 0.39}, "work_function_eV": {"clean": 5.02, "with_it": 4.45}, "d_band_centre_of_the_bonded_atoms_when_clean_eV": 0.0, "largest_move_of_a_slab_atom_Å": 0.09, "wavenumbers_cm-1": "187 236 345 419 487 658 794 1098 1147 1557 3320 3419", "poses_and_their_eV_above_it_on_the_structures_mesh": [["C to 3 W; N to 1 W", 0.0], ["C to 4 W", 0.13]], "structure_Å": "C1 0.00 0.00 1.36; N2 -0.19 -1.09 2.25; H3 -1.06 -1.09 2.80; H4 0.62 -1.41 2.79; W(s) -1.40 0.88 0.06; W(s) -0.42 -1.76 0.07; W(s) 1.40 0.81 0.08"}, "run_times": ["a search for a fragment's poses with the learned potential PET-MAD (68 atoms): 94 s on 16 vCPUs (Intel Xeon).", "relaxations with a learned potential, and not DFT (68 atoms): 5 s on one shared H100.", "rev-vdW-DF2 relaxation of a slab, 6 runs (64 to 68 atoms): 78 to 335 s each on 16 vCPUs (AMD EPYC, Intel Xeon).", "rev-vdW-DF2 single point on a slab, with a search for lower electronic states, 3 runs (64 to 68 atoms): 35 to 467 s each on 16 vCPUs (AMD EPYC, Intel Xeon).", "r²SCAN+rVV10 single point on a slab, with a search for lower electronic states, 2 runs (64 to 68 atoms): 150 to 196 s each on 16 vCPUs (AMD EPYC, Intel Xeon).", "optB88-vdW single point on a slab, with a search for lower electronic states, 2 runs (64 to 68 atoms): 75 to 172 s each on 16 vCPUs (AMD EPYC, Intel Xeon).", "RPBE single point on a slab, with a search for lower electronic states, 2 runs (64 to 68 atoms): 36 to 121 s each on 16 vCPUs (AMD EPYC, Intel Xeon).", "rev-vdW-DF2 force constants of an adsorbate by finite differences in the DFT code (68 atoms): 528 s on 16 vCPUs (AMD EPYC)."]}